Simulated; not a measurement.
{"formula": "Tl2CdSnSe4", "space_group": "I-42m", "property": "the gap in a hybrid that is tuned to an exact condition in this crystal", "method": {"name": "an optimally tuned hybrid, starting from the crystal as relaxed in r²SCAN+rVV10", "program": "Our DFT code; Quantum ESPRESSO 7.5 and the patched development version 8.0dev_s227 for the tuning; Wannier90 4.0.3", "run_in": "an optimally tuned hybrid with spin–orbit coupling", "in_general": "It is a PBE-based variant of Wing et al.'s hybrid (arXiv:2012.03278). Exact exchange has a share 1/ε∞ at long range. At short range it is tuned until removing an electron from a valence Wannier function costs its level's depth. Elements beyond Ni bring spin–orbit coupling. On 16 simple solids' measured cells, ours missed measured gaps by 0.13 eV on average, 0.4 at worst, allowing for omitted zero-point motion. Quantum ESPRESSO gives the energies, Wannier90 the function, pydefect the images' term and our DFT code the bands. Our own scripts find the share and the function's level and spread, and take spin–orbit coupling and off-mesh edges from a simpler hybrid.", "caveats": ["With r²SCAN's permittivity in place of a hybrid's, this version's gaps lay 0.1 eV under the published method's on average in 16 solids, and 0.3 eV under at most."]}, "notes": ["The crystal as relaxed in r²SCAN+rVV10 was calculated, with no atom moved, in a hybrid based on PBE whose share of exact exchange changes smoothly with the distance between electrons, from one value to another, and is half-way at 1.3 Å. That distance, set by a range parameter of 0.2 per bohr, is held fixed. Quantum ESPRESSO and Wannier90 tuned the share, and our DFT code gave the bands.", "None of the solids behind this hybrid's stated error has an element beyond Ba, so its error here may be larger."], "structure": {"cell": {"a": 8.045, "c": 6.885}, "sites": [["Tl", "4c", 0, 0.5, 0], ["Cd", "2a", 0, 0, 0], ["Sn", "2b", 0, 0, 0.5], ["Se", "8i", 0.1739, 0.1739, 0.2655]], "relaxed_in": "r²SCAN+rVV10", "starting_structure": "a calculated one, made by putting other elements into a structure from the Materials Project or the Crystallography Open Database and relaxing it with the learned potential PET-OMat"}, "values": {"band_gap_by_the_optimally_tuned_hybrid_in_eV": 1.06, "excess_of_the_least_direct_gap_over_the_band_gap_by_the_optimally_tuned_hybrid_in_eV": 0, "tuned_share_of_exact_exchange_at_short_range_in_%": 26.3, "spread_of_the_Wannier_function_that_it's_tuned_on_in_Å²": 3.34}, "notes_on_the_results": {"notes": ["At long range the share is 11.8%, the inverse of the electronic permittivity, which by perturbation theory in r²SCAN is 8.47, the mean of the principal values 8.24, 8.24 and 8.95.", "The share at short range was tuned on a Wannier function of the topmost isolated valence bands (14 per formula unit). Of the functions nearest to Se, which make up 72% of the levels near the valence top, it had the highest mean level in a first trial. Its centre is at Se, and its spread is 3.34 Å².", "In exact theory, taking an electron out of the highest filled level costs just that level's depth. A solid's bands are too spread out to show whether a hybrid obeys this, so it is asked of the function. In a cell of 32 atoms, with 0.26 eV added for the hole's periodic images, taking the electron out cost 0.02 eV more than the depth at a share of 25%, and 0.05 eV less than the depth at a share of 29%. A straight line through those gives the tuned share, 26.3%. An error of a tenth in the images' term would move that by 1.4 points.", "Band gap in the tuned hybrid, with spin–orbit coupling: 1.06 eV, direct, at the zone-boundary point k = (1, 0, 0). Without the coupling the band gap is 1.28 eV. Here k is in the reciprocal axes of the conventional cell."]}, "run_times": {"this_calculation": ["Our DFT code, r²SCAN DFPT permittivity and Born charges with their ground state (8 atoms, 5×5×5 k-mesh, further k-points of its own for the field's response): 31 s on 16 vCPUs (AMD EPYC).", "pydefect, image-charge correction: 2 s on 4 vCPUs (Intel Xeon).", "Our DFT code, PBE-based global hybrid single point (8 atoms, 4×4×4 k-mesh): 22 s on 16 vCPUs (AMD EPYC).", "Our DFT code, PBE-based global hybrid single point with band energies (8 atoms, 4×4×4 k-mesh, bands at 2 k-points): 41 s on 16 vCPUs (AMD EPYC).", "Our DFT code, range-separated hybrid single point (8 atoms, 4×4×4 k-mesh): 30 s on 16 vCPUs (Intel Xeon).", "Our DFT code, r²SCAN+SOC single point with band energies (8 atoms, 45 k-points, with a search for the band edges over many further k-points): 23 s on 16 vCPUs (Intel Xeon).", "Our DFT code, PBE-based global hybrid+SOC single point (8 atoms, 4×4×4 k-mesh): 2.8 min on 16 vCPUs (AMD EPYC)."]}}